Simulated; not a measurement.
{"material": "amorphous SiO₂/largely crystalline HfO₂ with an oxide layer of 50% Nb and 50% Sc, at 10.9×10¹⁴ cations/cm²", "family": "thinner and thicker dipole layers between amorphous silica and largely crystalline hafnia", "design": {"dopant": "Nb", "codopant": "Sc", "share": 50, "cations": 12}, "added_cations_1e14_per_cm2": {"Nb": 5.44, "Sc": 5.44}, "method": "Learned potentials made this structure. NEP89 quenched the two films, and PET-MAD relaxed them, and then, with every mass set to 25 u, melted the middle of the stack at 5000 K, held it at 3200 K for 4.5 ps, cooled it to 1400 K in 9 ps and then to 100 K, and relaxed it. r²SCAN at 500 eV (PAW, Γ point, dipole correction) then relaxed it for up to 12 steps, towards 0.12 eV/Å. Atoms tagged 0 stayed where the potentials put them, and those tagged 2 moved as one body. The undoped stacks' and crystalline oxides' values were calculated beforehand in the DFT code, with the same PAW files. A threshold shift is the vacuum step of a blank, which is the same stack with a layer of HfO₂, less this stack's. The blank's layer has as many cations as this one. What HSE06 adds to the blank is taken from a blank with eight. No cell was tested for whether bonds still join the silica to the hafnia.", "check_against_measurements": "At this dose the method failed its check. With La, Al and Y, mean shifts from the blank were 0.37 V off, where predicting no shift gives 0.29, though the three came out in the measured order. From the stack with no layer, which wasn't the check's zero, they were 0.20 V off. The measured values were interpolated or scaled from other doses, and the other elements and quantities are unchecked at this one. No measured shift was compared for Nb. Measured with Sc alone, in other stacks: −0.05 V for a whole film of its oxide, with fixed charge taken out (Adachi et al., ECS Transactions 11(4), 157, 2007).", "limits": "There is no silicon channel, gate metal or fixed charge, and the layer was put at the interface by hand. The potentials have no explicit long-range electrostatics. PET-MAD's energies favour large dipoles more than r²SCAN's do, so it probably exaggerates differences between layers. The slab's free faces can set its gap. The melt's height is fixed by an assumed volume for each oxide, which the added thickness mostly repeats.", "note": "This is one small glass. Its step scatters from glass to glass by 0.6 to 1.2 V, depending on the layer, so only the mean of many is a prediction. A state's shares are as the DFT code divides it among the atoms, and another division would give other shares.", "zero_of_the_shifts": "The blank only adds HfO₂ to HfO₂, which should shift nothing, yet its vacuum step lies 0.41 ± 0.05 V from that of the stack with no layer, for an unknown cause. So the zero of these shifts is unsure by about that much, and those from the blank were mostly more negative than the measured ones. This layer's mean shift is negative from the blank and positive from the stack with no layer, so the calculation doesn't show which way it moves a threshold.", "threshold_shift_of_all_cells_V": {"mean": -0.199, "standard_error": 0.065, "cells": 128, "mean_from_the_stack_with_no_layer": 0.211}, "r2SCAN": {"vacuum_step_hafnia_less_silica_eV": -1.196, "slab_gap_eV": 3.46, "highest_filled_state_shares": {"O": 0.95, "Si": 0.0, "Hf": 0.03, "Nb": 0.01, "Sc": 0.02}, "lowest_empty_state_shares": {"O": 0.3, "Si": 0.01, "Hf": 0.03, "Nb": 0.65, "Sc": 0.02}, "threshold_shift_V": -0.582, "largest_force_left_eV_per_angstrom": 0.111, "dopants": {"Nb": {"effective_coordination_number": 4.35, "oxygen_bond_angstrom": 1.896, "share_of_its_oxygens_on_Si": 0.08, "share_of_its_oxygens_on_Hf": 0.56}, "Sc": {"effective_coordination_number": 4.65, "oxygen_bond_angstrom": 2.065, "share_of_its_oxygens_on_Si": 0.24, "share_of_its_oxygens_on_Hf": 0.48}}, "Si_O_Si_bridges": 44, "oxygens_on_one_Si": 8, "O_O_bonds": 0}, "structure_from_the_learned_potentials": {"cell_angstrom": [10.5, 10.5, 31.0], "elements": "O O O Si O O Si Si O O O O O O Si O O Si Si O O O Si O O Si Si Si Si O O O Si Si O O O O O O O O O Si O Si O O O O O O Si Si Si O Si O Si O Si O O Si O Si Si O O O O O O O Hf O O O Hf O O O Hf O O O O Hf Hf Hf O Hf Hf Hf O Hf Hf O Hf O Hf Hf O O O Hf Hf O O O O O Hf O O O Hf O O O Hf Hf O Hf O Hf Hf O O O O O O O O O Hf O O O O O O O O O Nb O Nb O Nb O O Sc O Sc O O O O O O O O O Sc O Nb Nb O Nb O Sc O O O Sc O O Sc", "tags": "001010111011001110000110000011110101011110001100110011000111111100001100212122211211121222112121112111212212211112122212222121111112221122221212111111111111111111111111111111111111", "positions_angstrom": [[1.993, 1.491, 9.076], [4.124, 2.274, 7.679], [2.242, 8.315, 12.935], [9.264, 4.665, 6.155], [8.972, 9.091, 10.281], [5.684, 2.677, 5.648], [4.871, 8.964, 9.496], [3.905, 4.0, 11.386], [7.906, 0.91, 10.347], [8.797, 4.752, 7.71], [0.353, 0.069, 11.629], [0.969, 5.735, 9.867], [2.145, 7.383, 8.14], [10.11, 0.345, 8.832], [6.014, 6.09, 10.156], [10.039, 8.339, 12.567], [3.588, 3.318, 9.974], [0.971, 0.713, 8.069], [4.201, 2.12, 6.074], [4.209, 0.537, 5.712], [8.827, 8.846, 6.165], [4.061, 2.889, 12.6], [8.674, 10.393, 9.375], [0.707, 1.694, 6.786], [6.186, 9.282, 6.144], [2.077, 8.446, 6.907], [9.853, 7.606, 6.475], [4.667, 9.713, 6.532], [4.683, 1.393, 12.962], [4.739, 8.117, 13.0], [6.95, 6.818, 11.224], [6.703, 4.945, 9.172], [0.854, 7.152, 9.104], [9.108, 3.405, 11.605], [7.365, 2.613, 7.779], [4.943, 5.191, 11.09], [4.688, 10.034, 8.121], [3.614, 8.902, 10.589], [0.698, 6.162, 12.572], [0.874, 8.278, 10.275], [3.729, 0.097, 12.622], [10.065, 7.369, 8.101], [2.804, 2.816, 5.501], [7.881, 3.848, 8.696], [5.942, 1.389, 11.947], [10.42, 1.034, 12.888], [1.689, 9.894, 7.512], [1.978, 3.761, 7.778], [0.174, 3.868, 11.525], [5.289, 7.36, 9.274], [3.549, 8.567, 6.231], [7.71, 10.076, 8.168], [3.592, 9.01, 12.228], [1.07, 5.182, 11.368], [2.926, 2.761, 8.646], [8.186, 3.61, 5.482], [1.425, 3.113, 6.392], [5.984, 9.718, 10.365], [10.308, 9.104, 11.176], [1.104, 1.866, 13.555], [6.838, 0.189, 11.342], [9.203, 1.98, 12.358], [7.348, 3.656, 15.232], [0.784, 7.609, 13.298], [9.304, 6.249, 5.738], [7.235, 2.443, 6.156], [7.643, 9.903, 6.557], [7.726, 0.898, 5.866], [8.615, 3.407, 10.062], [2.515, 4.68, 11.903], [0.268, 4.088, 5.822], [0.856, 7.983, 5.923], [8.34, 4.922, 25.465], [9.542, 8.3, 21.829], [1.796, 3.169, 25.089], [7.333, 0.881, 15.895], [8.338, 1.422, 25.461], [0.324, 10.17, 23.704], [9.711, 8.419, 23.991], [2.837, 5.236, 14.686], [9.402, 1.389, 21.848], [0.322, 3.171, 23.702], [5.806, 8.2, 19.256], [9.333, 10.1, 19.821], [0.79, 5.244, 18.006], [3.047, 10.177, 23.506], [5.478, 6.6, 15.517], [1.796, 10.17, 25.092], [1.797, 6.668, 25.085], [7.047, 6.669, 25.093], [6.675, 6.558, 18.272], [3.283, 3.092, 21.401], [4.463, 8.422, 23.988], [3.122, 10.411, 21.313], [3.091, 8.422, 25.458], [7.912, 10.245, 21.167], [8.249, 6.556, 21.384], [1.436, 6.86, 20.532], [7.043, 3.169, 25.09], [7.001, 9.022, 14.96], [8.36, 3.235, 21.353], [0.086, 8.388, 20.037], [0.648, 1.421, 25.518], [9.792, 3.362, 19.903], [3.091, 4.919, 25.456], [9.71, 1.42, 23.99], [5.516, 10.102, 15.871], [5.899, 8.423, 25.518], [5.572, 3.169, 23.7], [6.294, 10.137, 19.853], [10.305, 4.458, 14.581], [2.513, 6.921, 16.591], [5.509, 1.46, 19.314], [3.049, 6.671, 23.502], [7.175, 4.859, 20.806], [5.575, 6.671, 23.703], [4.458, 1.419, 23.99], [0.65, 4.922, 25.515], [1.78, 3.058, 16.041], [8.298, 10.17, 23.507], [7.046, 10.17, 25.09], [9.708, 4.92, 23.991], [8.341, 8.42, 25.463], [5.633, 4.933, 19.145], [0.65, 8.417, 25.516], [3.266, 6.661, 21.343], [7.159, 7.27, 16.288], [3.773, 0.617, 19.601], [0.587, 7.52, 14.865], [1.853, 1.623, 21.471], [5.234, 1.07, 17.288], [8.297, 6.67, 23.507], [0.325, 6.669, 23.696], [5.898, 4.92, 25.515], [3.989, 5.069, 18.196], [4.069, 4.917, 21.967], [4.462, 4.92, 23.986], [5.897, 1.419, 25.516], [3.044, 3.165, 23.503], [3.089, 1.421, 25.466], [4.902, 6.586, 20.182], [8.294, 3.173, 23.506], [3.783, 8.519, 18.729], [5.577, 10.171, 23.697], [4.406, 1.411, 21.953], [9.888, 0.851, 16.572], [1.11, 1.497, 16.888], [4.762, 3.222, 20.027], [6.027, 2.687, 16.263], [2.155, 10.486, 16.795], [0.341, 5.011, 19.778], [7.413, 9.766, 12.495], [7.818, 6.652, 14.155], [1.614, 3.765, 14.035], [4.55, 3.596, 16.031], [2.837, 4.784, 16.709], [8.314, 4.395, 12.604], [9.484, 6.566, 19.729], [9.734, 0.045, 14.029], [6.451, 3.24, 18.036], [6.229, 8.886, 17.374], [9.587, 4.973, 21.884], [5.098, 1.247, 14.535], [9.014, 8.562, 16.483], [7.145, 8.164, 20.895], [10.472, 6.926, 16.643], [1.879, 4.318, 20.539], [8.71, 10.176, 15.534], [8.53, 4.923, 14.479], [7.161, 1.736, 20.706], [2.634, 8.633, 17.333], [8.754, 5.897, 16.337], [3.798, 7.045, 14.738], [0.811, 8.319, 18.037], [1.361, 9.801, 20.54], [3.945, 8.514, 21.785], [0.296, 1.173, 20.353], [3.866, 8.939, 15.754], [1.114, 1.873, 18.63], [6.852, 7.917, 12.84]]}, "structure_after_r2SCAN": {"cell_angstrom": [10.5, 10.5, 31.0], "elements": "O O O Si O O Si Si O O O O O O Si O O Si Si O O O Si O O Si Si Si Si O O O Si Si O O O O O O O O O Si O Si O O O O O O Si Si Si O Si O Si O Si O O Si O Si Si O O O O O O O Hf O O O Hf O O O Hf O O O O Hf Hf Hf O Hf Hf Hf O Hf Hf O Hf O Hf Hf O O O Hf Hf O O O O O Hf O O O Hf O O O Hf Hf O Hf O Hf Hf O O O O O O O O O Hf O O O O O O O O O Nb O Nb O Nb O O Sc O Sc O O O O O O O O O Sc O Nb Nb O Nb O Sc O O O Sc O O Sc", "tags": "001010111011001110000110000011110101011110001100110011000111111100001100212122211211121222112121112111212212211112122212222121111112221122221212111111111111111111111111111111111111", "positions_angstrom": [[1.993, 1.491, 9.076], [4.124, 2.274, 7.679], [2.292, 8.388, 12.889], [9.264, 4.665, 6.155], [8.972, 9.123, 10.293], [5.684, 2.677, 5.648], [4.89, 8.991, 9.482], [3.931, 4.069, 11.333], [7.906, 0.963, 10.29], [8.797, 4.752, 7.71], [0.411, 0.106, 11.565], [0.938, 5.723, 9.822], [2.145, 7.383, 8.14], [10.11, 0.345, 8.832], [6.06, 6.133, 10.131], [10.077, 8.393, 12.548], [3.617, 3.345, 9.945], [0.971, 0.713, 8.069], [4.201, 2.12, 6.074], [4.209, 0.537, 5.712], [8.827, 8.846, 6.165], [4.048, 2.976, 12.561], [8.674, 10.408, 9.367], [0.707, 1.694, 6.786], [6.186, 9.282, 6.144], [2.077, 8.446, 6.907], [9.853, 7.606, 6.475], [4.667, 9.713, 6.532], [4.687, 1.484, 12.882], [4.804, 8.221, 12.91], [7.008, 6.873, 11.175], [6.72, 4.956, 9.167], [0.854, 7.152, 9.104], [9.155, 3.44, 11.577], [7.365, 2.613, 7.779], [4.985, 5.243, 11.063], [4.688, 10.034, 8.121], [3.612, 8.949, 10.542], [0.737, 6.231, 12.52], [0.876, 8.284, 10.259], [3.744, 0.18, 12.562], [10.065, 7.369, 8.101], [2.804, 2.816, 5.501], [7.881, 3.848, 8.696], [5.924, 1.497, 11.842], [10.506, 1.088, 12.82], [1.689, 9.894, 7.512], [1.978, 3.761, 7.778], [0.224, 3.9, 11.527], [5.32, 7.397, 9.256], [3.549, 8.567, 6.231], [7.71, 10.076, 8.168], [3.626, 9.091, 12.173], [1.081, 5.229, 11.334], [2.926, 2.761, 8.646], [8.186, 3.61, 5.482], [1.425, 3.113, 6.392], [5.984, 9.755, 10.368], [10.332, 9.145, 11.151], [1.204, 1.919, 13.462], [6.832, 0.279, 11.294], [9.262, 2.009, 12.313], [7.402, 3.745, 15.091], [0.841, 7.671, 13.255], [9.304, 6.249, 5.738], [7.235, 2.443, 6.156], [7.643, 9.903, 6.557], [7.726, 0.898, 5.866], [8.667, 3.422, 10.034], [2.551, 4.773, 11.812], [0.268, 4.088, 5.822], [0.856, 7.983, 5.923], [8.477, 5.172, 25.268], [9.676, 8.539, 21.638], [1.933, 3.419, 24.892], [7.424, 0.986, 15.73], [8.474, 1.673, 25.264], [0.461, 10.42, 23.507], [9.848, 8.67, 23.793], [2.869, 5.373, 14.554], [9.542, 1.629, 21.662], [0.459, 3.422, 23.505], [5.915, 8.413, 19.11], [9.469, 10.322, 19.634], [0.887, 5.431, 17.838], [3.184, 10.427, 23.309], [5.565, 6.703, 15.405], [1.933, 10.42, 24.894], [1.934, 6.919, 24.888], [7.184, 6.92, 24.896], [6.808, 6.749, 18.149], [3.422, 3.323, 21.211], [4.599, 8.672, 23.79], [3.266, 10.644, 21.115], [3.228, 8.672, 25.26], [8.052, 10.472, 20.97], [8.387, 6.788, 21.181], [1.557, 7.066, 20.366], [7.18, 3.42, 24.893], [7.098, 9.108, 14.842], [8.494, 3.46, 21.157], [0.228, 8.619, 19.853], [0.784, 1.671, 25.32], [9.914, 3.59, 19.712], [3.228, 5.17, 25.258], [9.847, 1.67, 23.793], [5.622, 10.214, 15.732], [6.036, 8.674, 25.32], [5.709, 3.419, 23.502], [6.433, 10.358, 19.669], [10.362, 4.495, 14.48], [2.679, 7.062, 16.478], [5.65, 1.685, 19.139], [3.186, 6.922, 23.304], [7.326, 5.087, 20.627], [5.712, 6.922, 23.506], [4.595, 1.67, 23.793], [0.786, 5.173, 25.318], [1.875, 3.186, 15.896], [8.435, 10.421, 23.309], [7.182, 10.42, 24.892], [9.845, 5.171, 23.793], [8.478, 8.67, 25.266], [5.758, 5.125, 18.966], [0.786, 8.668, 25.319], [3.398, 6.904, 21.157], [7.245, 7.38, 16.162], [3.891, 0.886, 19.418], [0.663, 7.586, 14.82], [1.995, 1.844, 21.298], [5.346, 1.2, 17.134], [8.434, 6.92, 23.31], [0.462, 6.92, 23.498], [6.035, 5.17, 25.317], [4.113, 5.221, 18.019], [4.176, 5.16, 21.777], [4.598, 5.17, 23.788], [6.033, 1.67, 25.319], [3.18, 3.416, 23.305], [3.226, 1.672, 25.268], [5.016, 6.784, 19.996], [8.431, 3.424, 23.308], [3.886, 8.748, 18.592], [5.714, 10.421, 23.5], [4.553, 1.644, 21.764], [9.96, 0.964, 16.484], [1.195, 1.625, 16.718], [4.934, 3.446, 19.897], [6.056, 2.804, 16.085], [2.242, 10.621, 16.605], [0.467, 5.226, 19.624], [7.437, 9.903, 12.462], [7.919, 6.749, 14.042], [1.683, 3.855, 13.926], [4.598, 3.738, 15.857], [2.906, 4.927, 16.573], [8.344, 4.451, 12.527], [9.615, 6.804, 19.522], [9.859, 0.091, 13.968], [6.515, 3.402, 17.85], [6.33, 9.038, 17.231], [9.749, 5.218, 21.677], [5.15, 1.368, 14.435], [9.08, 8.661, 16.43], [7.272, 8.385, 20.73], [10.508, 7.048, 16.588], [2.018, 4.515, 20.312], [8.802, 10.274, 15.456], [8.607, 5.012, 14.391], [7.318, 1.962, 20.507], [2.752, 8.785, 17.173], [8.821, 5.979, 16.234], [3.885, 7.152, 14.627], [0.935, 8.49, 17.884], [1.505, 10.021, 20.361], [4.108, 8.753, 21.582], [0.446, 1.377, 20.182], [3.961, 9.082, 15.594], [1.233, 2.045, 18.447], [6.924, 8.021, 12.772]]}, "run_times": ["melt and quench of 2 cells with the learned potential PET-MAD, 64 runs (180 atoms): 2,268 to 5,567 s each on 4 vCPUs (AMD EPYC, Intel Xeon).", "r²SCAN relaxation, 128 runs (180 atoms): 93 to 1,139 s each on 16 vCPUs (AMD EPYC, Intel Xeon).", "HSE06 single point, 4 runs (180 atoms): 490 to 1,133 s each on 16 vCPUs (AMD EPYC, Intel Xeon)."]}